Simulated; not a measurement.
{"series": "HfO2 with 2 Sn on cation sites, in a cell of 32 formula units, as a (111) film", "what_changes": "the strain", "about": "These values are gathered from the members' own records, and the series may have further members that aren't given here. A pair of members is compared in the methods that have both. The methods disagree on it if two put it in opposite orders, each by more than any stated margin, and it's otherwise too close to tell if one is within that margin. Signs are counted likewise. A percentage is null where the mean size is within the margin. Agreement between methods doesn't show that they're right.", "quantities": [{"quantity": "the monoclinic (P2₁/c) phase's energy over that of the polar phase in the film's named orientation, in meV per formula unit"}, {"quantity": "the tetragonal (P4₂/nmc) phase's energy over that of the polar phase in the film's named orientation, in meV per formula unit"}, {"quantity": "the best-oriented polar phase's energy over that of the polar phase in the film's named orientation, in meV per formula unit"}, {"quantity": "the polar phase's gap, in eV", "methods_and_checks": ["DFT, from structures that the learned potential PET-MAD proposed. Each semilocal functional has its own relaxations, and any other method is a single point on those of r²SCAN+rVV10. A film is a bulk cell, strained from its own composition's stress-free polar phase. The gap counts a defect's level. The nearest checks against measurements follow. The HSE06 gap, against a film of Hf0.5Zr0.5O2: 6% too high on 1 value (mark 10%). This met our marks."], "agreement": {"margin": 0.03, "all methods": {"on_each_pair's_order": {"agree": 1, "disagree": 1, "too_close_to_tell": 1}}}}, {"quantity": "the barrier to uniform reversal by the tetragonal structure, in meV per formula unit"}, {"quantity": "the barrier to uniform reversal across the cation planes, in meV per formula unit"}, {"quantity": "the barrier on the lowest free path found, in meV per formula unit"}, {"quantity": "the polarisation that reverses by the tetragonal structure, in μC/cm²", "methods_and_checks": ["DFT, from structures that the learned potential PET-MAD proposed. Each semilocal functional has its own relaxations, and any other method is a single point on those of r²SCAN+rVV10. A film is a bulk cell, strained from its own composition's stress-free polar phase. The nearest checks against measurements follow, for r²SCAN+rVV10. The polarisation by the tetragonal route, against spontaneous ones inferred from Y-doped HfO2 films: 12% off on 3 values (mark 20%). This met our marks. That polarisation, against √3 times the remanent one of (111) HfO2 films with Ce, Y or Zr: 2.1 times as large on 5 values (mark 20%); the changes are 46% off; 2 of 2 go the right way. This missed our marks. A remanent value counts only the part of a film that is polar and switches."], "agreement": {"margin": 0.3, "all methods": {"on_each_pair's_order": {"agree": 3, "disagree": 0}}}}, {"quantity": "the polarisation that reverses across the cation planes, in μC/cm²", "methods_and_checks": ["DFT, from structures that the learned potential PET-MAD proposed. Each semilocal functional has its own relaxations, and any other method is a single point on those of r²SCAN+rVV10. A film is a bulk cell, strained from its own composition's stress-free polar phase. The nearest checks against measurements follow, for r²SCAN+rVV10. The polarisation by the tetragonal route, against spontaneous ones inferred from Y-doped HfO2 films: 12% off on 3 values (mark 20%). This met our marks. That polarisation, against √3 times the remanent one of (111) HfO2 films with Ce, Y or Zr: 2.1 times as large on 5 values (mark 20%); the changes are 46% off; 2 of 2 go the right way. This missed our marks. A remanent value counts only the part of a film that is polar and switches."], "agreement": {"margin": 0.3, "all methods": {"on_each_pair's_order": {"agree": 3, "disagree": 0}}}}]}